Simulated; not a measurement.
{"formula": "Ga7AlO12", "space_group": "P-1", "property": "large polarons", "method": {"name": "r²SCAN, by Fröhlich's model and Feynman's solution of it, from the band masses, the Born charges and the vibrations at Γ", "program": "dft", "known_error": "In our tests on six simple semiconductors and halides, the electrons' coupling lay within 20% of the value that follows from measurements in five (listed by Devreese, arXiv:cond-mat/0004497) and was half of it in CuCl (whose measured phonon we took from memory), and holes, edges of d or f bands and compounds of Pb, Bi or Po weren't tested."}, "notes": ["Masses are in electron masses, at the polar phonons' energy from each band edge, and α is the Fröhlich coupling. The model leaves out short-range forces, which can trap a carrier whatever its α.", "The remaining notes are on the crystal's structure and ground state.", "The gap in r²SCAN is typically 20 to 30% too narrow, by our tests."], "values": {"electron_frohlich_coupling": 1.3, "electron_polaron_binding_meV": 100, "electron_polaron_mass_m_e": 0.37, "hole_frohlich_coupling": 5.18, "hole_polaron_binding_meV": 423, "hole_polaron_mass_m_e": null, "mean_longitudinal_polar_phonon_meV": 75}, "structure": {"cell": {"a": 7.48, "b": 7.593, "c": 8.363, "alpha": 72.73, "beta": 75.3, "gamma": 67.4}, "sites": [["Ga", "2i", 0.0273, 0.291, 0.2881], ["Ga", "2i", 0.0935, 0.0899, 0.7048], ["Ga", "2i", 0.1635, 0.6586, 0.0444], ["Ga", "2i", 0.2259, 0.4576, 0.4614], ["Ga", "2i", 0.2768, 0.0415, 0.0368], ["Ga", "2i", 0.3427, 0.8434, 0.4545], ["Ga", "2i", 0.4102, 0.4113, 0.7969], ["Al", "2i", 0.4709, 0.21, 0.2102], ["O", "2i", 0.0376, 0.3103, 0.5267], ["O", "2i", 0.0516, 0.276, 0.0557], ["O", "2i", 0.1235, 0.8831, 0.618], ["O", "2i", 0.1249, 0.8677, 0.1315], ["O", "2i", 0.197, 0.4721, 0.6954], ["O", "2i", 0.2207, 0.4358, 0.2195], ["O", "2i", 0.2924, 0.0622, 0.2753], ["O", "2i", 0.3099, 0.0189, 0.8047], ["O", "2i", 0.3752, 0.6338, 0.3697], ["O", "2i", 0.3802, 0.6229, 0.878], ["O", "2i", 0.4496, 0.2231, 0.4359], ["O", "2i", 0.4619, 0.1936, 0.9779]], "relaxed_in": "r²SCAN", "starting_structure": "an ordered model of a disordered alloy, made by putting other elements into a structure from the Materials Project or the Crystallography Open Database and relaxing it with the learned potential PET-OMat"}, "ground_state": {"method": "r²SCAN", "program": "dft", "energy_above_hull_meV_per_atom": 2, "magnetic_order": "none"}, "notes_on_the_results": {"notes": ["ε∞ is 3.66 and ε₀ is 10.6, and 1/ε∞ − 1/ε₀, as a mean over directions, is 0.178. The longitudinal polar modes that screen most lie between 40 and 99 meV.", "Electrons: the conductivity mass is 0.29, and α uses ⟨√m⟩² = 0.28. Summed over the polar modes, α is 1.30, and with a mean phonon of 75 meV the length √(ħ/2mω) is 13.3 Å. The polaron is bound by 99.6 meV, and its mass is 0.37.", "Holes: the conductivity mass is 4.5, and α uses ⟨√m⟩² = 4.6. Summed over the polar modes, α is 5.18, and with a mean phonon of 76 meV the length √(ħ/2mω) is 3.3 Å. The polaron is bound by 423 meV, and its mass is 25. With the band's anisotropy, the coupling adds to the polaron's mass, to first order, as α = 6.15 would in a round band. By direction and band, the masses run from about 2.3 to 21 or more, so one mass stands for them only roughly. The polaron's mass counts as no value, since at so strong a coupling it rises steeply with any error in α, and the carrier may trap itself.", "Each band within 0.12 eV of an edge is calculated out to 0.4 Å⁻¹ from it, and interpolated smoothly between the calculated directions. The conductivity mass is from the carriers' mean squared speed in those bands, by Boltzmann's weights. Their kT is set to two fifths of the phonons' energy, so that a parabolic band's current would be carried at that energy.", "For the coupling and the range of masses, a band is taken as a parabola in each direction, which understates α and the polaron's mass where it flattens further out. Where it doesn't reach the phonons' energy, the parabola is fitted where it comes nearest to that, and is rough. In the coupling, a split-off band counts by its Boltzmann factor at 300 K, or is left out if it's over 0.04 eV away and flat in some direction. A polaron's mass is the conductivity mass times the factor that Feynman's whole solution gives for the ellipsoid that best fits its band."]}, "run_times": {"this_property": ["r²SCAN DFPT Γ-point phonons, permittivity and Born charges with their ground state (40 atoms, 3×3×3 k-mesh, 3×3×3 k-mesh for the density and further k-points of its own for the field's response): 4.3 min on 16 vCPUs (AMD EPYC).", "r²SCAN single point with band energies, 3 runs (40 atoms, 3×3×3 k-mesh): from 12 s (bands at 1 k-point) to 68 s (bands at 393 k-points) on 16 vCPUs, summing to 2.1 min.", "Together these used 1.7 vCPU-hours."]}}